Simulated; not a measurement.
{"formula": "Ca3MnBr2Cl6", "space_group": "C2/m", "property": "relaxed structure and formation energy", "method": {"name": "r²SCAN+U+rVV10 (U = 1.7 eV on Mn)", "program": "dft", "known_error": "On oxides and halides with a U in our tests, it missed measured formation enthalpies by 0.03 eV per atom and volumes by 2% on average. Its competing phases and elements may have used any of our builds. Put on one zero, their energies agreed within 0.13 meV per atom in nine of ten, but about one magnetic run in fifty ended in another state."}, "notes": ["A learned potential took the relaxation's first steps, and DFT finished it. No distortion of lower symmetry was looked for, except any that an order of spins or orbitals brings, so the crystal may be unstable against one.", "The hull is built from a list of measured and predicted phases of these elements, in the same method. Most of those were relaxed by a learned potential and then loosely by DFT, which in a few left the potential's cell as it was.", "The energies of the metals with a U, and of O₂, F₂ and Cl₂, each have a shift that is fitted to measured formation enthalpies.", "A label such as Ca1 counts that element's sites, in the structure's order.", "The formation energy is relative to fcc Ca, Mn's fitted energy, solid Br₂ and Cl₂'s fitted energy.", "Our list of phases has no other structure of this formula, so none was compared.", "In our tests on five chlorides and bromides, the gap in r²SCAN with a U was up to 1.5 eV too narrow.", "r²SCAN+U+rVV10 can choose the wrong magnetic order, or give one to a crystal that really has none."], "caution": "Some of these results are doubtful; see the notes after them.", "structure": {"cell": {"a": 13.657, "b": 7.864, "c": 6.107, "beta": 92.87}, "sites": [["Ca", "2a", 0, 0, 0], ["Ca", "4f", 0.25, 0.25, 0.5], ["Mn", "2d", 0, 0.5, 0.5], ["Br", "4i", 0.1809, 0, 0.7897], ["Cl", "4i", 0.3399, 0, 0.2766], ["Cl", "8j", 0.0738, 0.2603, 0.2653]], "relaxed_in": "r²SCAN+U+rVV10 (U = 1.7 eV on Mn)", "before_relaxation": {"source": "a calculated one from the Alexandria database", "space_group": "C2/m", "cell": {"a": 13.751, "b": 7.974, "c": 6.278, "beta": 93.11}, "sites": [["Ca", "2a", 0, 0, 0], ["Ca", "4f", 0.25, 0.25, 0.5], ["Mn", "2d", 0, 0.5, 0.5], ["Br", "4i", 0.1807, 0, 0.7861], ["Cl", "4i", 0.3407, 0, 0.2866], ["Cl", "8j", 0.0727, 0.2595, 0.2694]]}}, "values": {"formation_energy_eV_per_atom": -2.317, "energy_above_hull_meV_per_atom": 48, "band_gap_eV": 4.46, "gap_is_direct": false, "least_direct_gap_eV": 4.54, "density_g_per_cm3": 2.78, "volume_Å3_per_atom": 27.29, "magnetic_order": "ferromagnetic", "kind_of_order_is_decided_in_this_method": false, "net_moment_μB_per_formula_unit": 5.0, "dimensions_of_bonding": 3, "is_polar": false, "nearest_neighbours_Å": {"Mn–Cl": 2.52, "Ca–Cl": 2.72, "Ca–Br": 2.84}, "neighbours": {"Ca1": "4 Cl at 2.77 Å and 2 Br at 2.84 Å [CaCl₄Br₂ octahedron, angles 85 to 95°]", "Ca2": "4 Cl (2 at 2.72 and 2 at 2.74 Å) and 2 Br at 2.84 Å [CaCl₄Br₂ octahedron, angles 80 to 100°]", "Mn": "6 Cl (2 at 2.52 and 4 at 2.60 Å) [MnCl₆ octahedron]", "Br": "3 Ca at 2.84 Å", "Cl1": "1 Mn at 2.52 Å and 2 Ca at 2.72 Å", "Cl2": "1 Mn at 2.60 Å and 2 Ca at 2.74 and 2.77 Å"}, "shortest_distances_of_other_pairs_Å": {"Ca–Ca": 3.93, "Ca–Mn": 3.94}, "lowest_mixture_of_other_formulas": [{"formula": "CaCl2", "space_group": "Pbca", "share_of_atoms": 0.75, "formation_energy_eV_per_atom": -2.734, "structure_is_by_analogy": true}, {"formula": "MnBr2", "space_group": "P-3m1", "share_of_atoms": 0.25, "formation_energy_eV_per_atom": -1.26}], "energy_above_that_mixture_meV_per_atom": 48}, "notes_on_the_results": {"notes": ["Another state ties with parallel spins, which are shown by convention.", "The lowest orders that were compared lie within 1 meV per magnetic atom of each other, so in this method the crystal would order only below about 10 K, if at all, unless other pairs of spins couple more strongly.", "Through its 2 Br and 4 Cl, Ca1 shares corners with 8 Ca (Ca–Cl/Br–Ca 125 to 127°) and 4 Mn. Through its 2 Br and 4 Cl, Ca2 shares edges with 2 Ca and 2 Mn, and corners with 4 Ca (Ca–Cl/Br–Ca 125 to 127°). Through its 6 Cl, Mn shares edges with 4 Ca, and corners with 4 Ca.", "The CaCl₂ in the mixture lies 10 meV per atom below a measured form, which is in space group Pnnm (COD 1011280).", "The magnetic order is undecided, since the lowest states are too close to rank with confidence.", "Occupations of the d shells' natural orbitals, out of 1 for each spin, with U = 1.7 eV on Mn: Mn, majority 1.00 × 4, 0.99 and minority 0.09, 0.08, 0.02 × 3.", "The band gap runs from the top of the valence bands at the zone-boundary point k = (0, 0, 0.5) in the majority spin to the bottom of the conduction bands at Γ in the other. The least direct gap within one spin lies at Γ. Here k is in the reciprocal axes of the conventional cell."]}, "run_times": {"relaxation_and_ground_state": ["The learned potential PET-OMat, first guess at the structure, which DFT may not use (12 atoms): 11 s on 4 vCPUs (AMD EPYC).", "r²SCAN+U+rVV10 single point, 6 runs (12 atoms, spin-polarised): from 11 s (24 k-points, light settings) to 23 s (32 k-points, light settings) on 4 vCPUs (Intel Xeon), summing to 1.9 min.", "r²SCAN+U+rVV10 single point, 8 runs (spin-polarised): from 9 s (24 atoms, 12 k-points, light settings) to 68 s (24 atoms, 72 k-points) on 16 vCPUs (Intel Xeon), summing to 3.0 min.", "r²SCAN+U+rVV10 relaxation (12 atoms, 30 k-points, spin-polarised, 5 steps): 32 s on 16 vCPUs (Intel Xeon).", "r²SCAN+U+rVV10 single point with band energies, 2 runs (12 atoms, 144 k-points, spin-polarised): 27 s (bands at 25 k-points) and 36 s (bands at 91 k-points) on 16 vCPUs (Intel Xeon).", "Together these used 82 vCPU-minutes."]}}